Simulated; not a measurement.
{"fragment": "AlCl3I", "formula": "AlCl3I", "face": "θ-CuAl₂(101)", "about": "Part of a network of reactions for the thermal atomic layer deposition of CuAl2 on itself. The slab was cut from the crystal at rev-vdW-DF2's lattice (a = 6.044, c = 4.870 Å), and is 6.3 Å thick, with its lowest 42% of atoms held and Al and Cu outermost. In rev-vdW-DF2 its surface energy is 20% above that of the lowest face that was tried, (001), at chemical potentials midway between those of the film's equilibria with its two neighbouring solids. In rev-vdW-DF2's tests of this slab with Cl, CO and an adatom, a finer k-mesh than the energies' moved an energy of adsorption by up to 0.03 eV (2.5%), a wider cell (where the site was the same) by 0.01 eV (1.1%), and more held layers by 0.11 eV (10.4%), where the percentages are of those energies' mean size. By rev-vdW-DF2's static energies this ending would take up more Al even at the film's Al-poor limit, so a lone fragment here binds to a face that would probably be partly covered. The film is taken to be this form of the crystal, though it may grow in another, or be amorphous.", "method": "Plane-wave PAW DFT. rev-vdW-DF2 made the structures and vibrations, from starts that learned potentials proposed, and r²SCAN+rVV10, optB88-vdW and RPBE are single points on those structures. optB88-vdW is close kin to rev-vdW-DF2, so their agreement shows little, and RPBE has no dispersion, so it binds large fragments too weakly. A star marks what is adsorbed. Each fragment is alone in its cell on a clean face, where a film that grows is crowded and rough. Energies are electronic, with no zero-point energy unless they say so. The slab is Al48Cu24, with its lowest 30 atoms held, in a cell of 1.41 nm² by 25 Å, with a dipole correction. Its k-mesh is 2×2 shifted for structures and 3×3 shifted for energies, which are extrapolated from a Gaussian smearing of 0.2 eV. Each energy had a search for lower electronic states. rev-vdW-DF2's also tested for a magnet, and the other methods have spin only where it found one. Free molecules and solids were relaxed in rev-vdW-DF2 too, in cells and meshes of their own, and each method has one cutoff for them and the slab. Atoms count as bonded within 1.22 times the sum of their covalent radii plus 0.1 Å, and hollows of different stacking aren't told apart. Wavenumbers are with the slab held still, so by the reduced mass the stretch of a bond to one of its atoms is too low, by up to about half where that atom is much the lighter.", "search": "The learned potential PET-MAD relaxed 112 starts, which were made by docking it at random sites. It then tried 96 changes to the lowest. Another learned potential relaxed 144 more starts. DFT relaxed 5 of the proposed structures.", "known_errors": ["Against 9 binding energies of H, O and small molecules on Ru, Rh and Ir, derived from measurements, the mean absolute error was 0.33 eV (29% of the mean size) in rev-vdW-DF2, 0.49 (43%) in r²SCAN+rVV10, 0.33 (29%) in optB88-vdW and 0.29 (25%) in RPBE. In rev-vdW-DF2, all of them were too strong. RPBE's error is mostly that of NH₃ and two alkanes, which it binds too weakly or not at all. In rev-vdW-DF2, 7 differences between them of over 0.2 eV (0.61 on average) were 25% off, and 100% had the right sign. So rev-vdW-DF2 missed our pass mark (0.2 eV and 25%, with differences under 50% off and 85% right in sign). Trends between faces are barely tested. No measured case had a halogen, a precursor or a large ligand, or was on Mo or a compound.", "In all 26 whole reactions that were checked against tabulated enthalpies (of metal halides, carbonyls and RuO₄), all four methods put the way from the gaseous precursor to the film too far uphill, by a mean 1.6 to 1.9 eV a molecule (47% to 57% of the mean size). Their spread doesn't show this error, and how it's shared among the steps is unknown.", "A random 75 early fragments were searched again, about three times as hard and from another seed. In rev-vdW-DF2 that found a state over 0.1 eV lower (3% of a mean formation energy) in 6 of them, by at most 0.8 eV. The larger ones among them had had about 50 to 65 starts on PET-MAD, where later ones have 112."], "first_starts_that_became_something_else_on_PET-MAD": {"AlCl3* + I*": 33, "AlCl2I* + Cl*": 31, "AlCl2* + Cl* + I*": 7}, "formation_energy_eV": {"reaction": "Al(solid) + 3 HCl(g) + HI(g) → AlCl3I* + 2 H2(g)", "rev-vdW-DF2": -5.63, "r²SCAN+rVV10": -5.91, "optB88-vdW": -6.01, "RPBE": -4.14, "range": "1.87 eV, 34% of their mean size (0.38 eV without RPBE)", "signs": "agree"}, "in_rev-vdW-DF2": {"bonded": "Al to 1 Al and 1 Cu; Cl to 1 Al (×2); I to 1 Al", "bonds_to_the_slab_Å": {"Al1–Cu(s)": [2.4], "Al1–Al(s)": [3.12], "Cl3–Al(s)": [2.36], "Cl4–Al(s)": [2.33], "I5–Al(s)": [2.66]}, "own_bonds_Å": {"Al1–Cl2": 2.13, "Al1–Cl3": 2.44, "Al1–Cl4": 2.51, "Al1–I5": 2.92}, "bader_charge_e": -1.13, "bader_charges_e": {"Al1": 2.03, "Cl2": -0.79, "Cl3": -0.86, "Cl4": -0.85, "I5": -0.65}, "work_function_eV": {"clean": 4.6, "with_it": 5.14}, "d_band_centre_of_the_bonded_atoms_when_clean_eV": -3.3, "largest_move_of_a_slab_atom_Å": 0.36, "poses_and_their_eV_above_it_on_the_structures_mesh": [["Cl to 1 Al; I to 1 Al and 1 Cu", 0.0], ["Al to 1 Al and 1 Cu; Cl to 1 Al (×2); I to 1 Al", 0.0], ["Cl to 1 Al; I to 1 Al", 0.05]], "structure_Å": "Al1 0.00 0.00 1.99; Cl2 -0.87 0.64 3.83; Cl3 1.71 1.74 2.00; Cl4 -1.48 -2.03 1.92; I5 2.18 -1.90 2.43; Cu(s) -0.09 0.10 -0.41; Al(s) 1.63 -1.56 -0.15; Al(s) 1.93 1.72 -0.35; Al(s) -1.16 -2.22 -0.38"}, "doubts": ["Some of these results are doubtful; see the notes after them."], "notes_on_the_results": {"doubts": ["In DFT 1 of its 5 starts didn't stay whole, and the lowest of those became AlCl2I* + Cl*, so this minimum may be a high and short-lived one, whose energy is no guide to how strongly the face binds it."]}, "run_times": ["a search for a fragment's poses with the learned potential PET-MAD (77 atoms): 665 s on 16 vCPUs (AMD EPYC).", "relaxations with a learned potential, and not DFT (77 atoms): 31 s on one shared H100.", "rev-vdW-DF2 relaxation of a slab, 6 runs (72 to 77 atoms): 53 to 341 s each on 16 vCPUs (AMD EPYC, Intel Xeon).", "rev-vdW-DF2 single point on a slab, with a search for lower electronic states, 4 runs (72 to 77 atoms): 18 to 310 s each on 16 vCPUs (AMD EPYC, Intel Xeon).", "r²SCAN+rVV10 single point on a slab, with a search for lower electronic states, 2 runs (72 to 77 atoms): 277 to 322 s each on 16 vCPUs (Intel Xeon).", "optB88-vdW single point on a slab, with a search for lower electronic states, 2 runs (72 to 77 atoms): 32 to 145 s each on 16 vCPUs (Intel Xeon).", "RPBE single point on a slab, with a search for lower electronic states, 2 runs (72 to 77 atoms): 27 s each on 16 vCPUs (AMD EPYC).", "rev-vdW-DF2 force constants of an adsorbate by finite differences in the DFT code (77 atoms): 312 s on 16 vCPUs (AMD EPYC)."]}